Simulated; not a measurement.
{"formula": "Ho5S7", "space_group": "C2/m", "property": "electric field gradients and quadrupole couplings", "method": {"name": "r²SCAN", "program": "our DFT code", "known_error": "In our tests on 74 crystals, 83 quadrupole couplings of various elements lay typically 10% from the measured ones, and within 25% four times in five, though small ones can be far off."}, "notes": ["The gradients are for atoms at rest. Vzz is the tensor's principal value of largest size. A coupling is the size of eQVzz/h, for the isotope's tabulated quadrupole moment Q (Stone, IAEA, INDC(NDS)-0833, 2021). A site's number counts its element's sites in the structure's order.", "In our tests on five metals of lanthanides with 4f in the core, each relaxed in both codes, our DFT code's and VASP's gradients at atoms other than the lanthanide and Pt differed by up to a quarter, and small ones and their asymmetries by more.", "Any hyperfine field from the 4f moments of Ho is left out.", "The remaining notes are on the crystal's structure and ground state.", "Ho is calculated as trivalent, with its 4f electrons held in the core, so their moment and levels are left out. Its PAW file is pslibrary's, regenerated with an added f projector that was set by agreement with VASP."], "caution": "Some of these results are doubtful; see the notes after them.", "structure": {"cell": {"a": 12.746, "b": 3.776, "c": 11.529, "beta": 104.6}, "sites": [["Ho", "2a", 0, 0, 0], ["Ho", "4i", 0.1117, 0, 0.4214], ["Ho", "4i", 0.2999, 0, 0.1876], ["S", "2d", 0, 0.5, 0.5], ["S", "4i", 0.0416, 0, 0.7851], ["S", "4i", 0.2592, 0, 0.6471], ["S", "4i", 0.3411, 0, 0.9486]], "relaxed_in": "r²SCAN", "starting_structure": "a calculated one from the Materials Project"}, "values": {"sites": {"Ho1": {"Vzz_1e21_V_per_m2": null}, "Ho2": {"Vzz_1e21_V_per_m2": null}, "Ho3": {"Vzz_1e21_V_per_m2": null}, "S1": {"Vzz_1e21_V_per_m2": -1.01, "asymmetry": 0.65, "Vzz_axis": "at 77° to its shortest bond (to Ho)", "isotope": "33S", "quadrupole_coupling_size_MHz": 1.69, "highest_NQR_line_MHz": 0.904}, "S2": {"Vzz_1e21_V_per_m2": 1.93, "asymmetry": 0.98, "isotope": "33S", "quadrupole_coupling_size_MHz": 3.24, "highest_NQR_line_MHz": 1.86}, "S3": {"Vzz_1e21_V_per_m2": -2.41, "asymmetry": 0.1, "Vzz_axis": "at 64° to its shortest bond (to Ho)", "isotope": "33S", "quadrupole_coupling_size_MHz": 4.05, "highest_NQR_line_MHz": 2.03}, "S4": {"Vzz_1e21_V_per_m2": -1.45, "asymmetry": 0.02, "Vzz_axis": "towards a neighbouring Ho", "isotope": "33S", "quadrupole_coupling_size_MHz": 2.43, "highest_NQR_line_MHz": 1.22}}}, "ground_state": {"method": "r²SCAN", "program": "our DFT code", "energy_above_hull_meV_per_atom": 3, "magnetic_order_without_4f_moments": "none"}, "notes_on_the_results": {"notes": ["In 10²¹ V/m², Vzz comes out as −8.28 (asymmetry 0.03) at Ho1, +2.66 (asymmetry 0.54) at Ho2 and +11.4 (asymmetry 0.88) at Ho3. That isn't given as a value, since the 4f electrons are frozen as a round shell, which leaves out their own gradient.", "By Löwdin's projections, S2's p orbital along the axis of Vzz holds 1.58 electrons, and the two across it 1.61 each on average; S3's p orbital along the axis of Vzz holds 1.64 electrons, and the two across it 1.58 each on average; S4's p orbital along the axis of Vzz holds 1.62 electrons, and the two across it 1.57 each on average. These counts move charge from anions to cations, so they compare only between sites with like neighbours, and to about 0.03 electron. In our tests an imbalance of under 0.2 electron followed the gradient poorly.", "Where the asymmetry is near 1, Vzz's sign and axis say little."]}, "run_times": {"this_property": ["Our DFT code, r²SCAN single point with electric field gradients, 2 runs (12 atoms): 10 s (400 k-points) and 18 s (750 k-points) on 16 vCPUs (AMD EPYC).", "Our DFT code, r²SCAN single point (12 atoms, 400 k-points): 14 s on 16 vCPUs (AMD EPYC).", "Together these used 11 vCPU-minutes."]}}